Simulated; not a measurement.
{"material": "amorphous SiO₂/largely crystalline HfO₂ with an oxide layer of 50% Hg and 50% Sc", "family": "dipole layers between amorphous silica and largely crystalline hafnia", "design": {"dopant": "Sc", "codopant": "Hg", "share": 50}, "added_cations_1e14_per_cm2": {"Hg": 3.63, "Sc": 3.63}, "method": "Learned potentials made this structure. NEP89 quenched the two films, and PET-MAD relaxed them, and then, with every mass set to 25 u, melted the middle of the stack at 5000 K, held it at 3200 K for 4.5 ps, cooled it to 1400 K in 9 ps and then to 100 K, and relaxed it. r²SCAN at 500 eV (PAW, Γ point, dipole correction) then relaxed it for up to 12 steps, towards 0.12 eV/Å. Atoms tagged 0 stayed where the potentials put them, and those tagged 2 moved as one body. The undoped stacks' and crystalline oxides' values were calculated beforehand in the DFT code, with the same PAW files. A threshold shift is the vacuum step of a blank, which is the same stack with a layer of HfO₂, less this stack's.", "check_against_measurements": "This method missed its check: for six elements, differences between mean shifts were 0.32 V off, where 0.25 was allowed and predicting no change gives 0.44. That supports a large change's direction, and not its size. The other quantities are unchecked. No measured shift was compared for Hg. Measured with Sc alone, in other stacks: −0.05 V for a whole film of its oxide, with fixed charge taken out (Adachi et al., ECS Transactions 11(4), 157, 2007).", "limits": "There is no silicon channel, gate metal or fixed charge, and the layer was put at the interface by hand. The potentials have no explicit long-range electrostatics. PET-MAD's energies favour large dipoles more than r²SCAN's do, so it probably exaggerates differences between layers. The slab's free faces can set its gap. The melt's height is fixed by an assumed volume for each oxide, which the added thickness mostly repeats.", "note": "This is one small glass. Its step scatters from glass to glass by 0.6 to 1.2 V, depending on the layer, so only the mean of many is a prediction. A state's shares are as the DFT code divides it among the atoms, and another division would give other shares.", "zero_of_the_shifts": "The blank only adds HfO₂ to HfO₂, which should shift nothing, yet its vacuum step lies 0.26 ± 0.05 V from that of the stack with no layer, for an unknown cause. So the zero of these shifts is unsure by about that much, and those from the blank were mostly more negative than the measured ones.", "left_out_of_the_mean_because": "the gap was under 0.2 eV", "r2SCAN": {"vacuum_step_hafnia_less_silica_eV": -2.273, "slab_gap_eV": 0.021, "highest_filled_state_shares": {"O": 0.87, "Si": 0.01, "Hf": 0.04, "Sc": 0.0, "Hg": 0.08}, "lowest_empty_state_shares": {"O": 0.87, "Si": 0.01, "Hf": 0.03, "Sc": 0.01, "Hg": 0.09}, "threshold_shift_V": 1.182, "largest_force_left_eV_per_angstrom": 0.098, "dopants": {"Hg": {"effective_coordination_number": 2.38, "oxygen_bond_angstrom": 2.189, "share_of_its_oxygens_on_Si": 0.45, "share_of_its_oxygens_on_Hf": 0.64}, "Sc": {"effective_coordination_number": 4.73, "oxygen_bond_angstrom": 2.032, "share_of_its_oxygens_on_Si": 0.33, "share_of_its_oxygens_on_Hf": 0.67}}, "Si_O_Si_bridges": 39, "oxygens_on_one_Si": 18, "O_O_bonds": 0}, "structure_from_the_learned_potentials": {"cell_angstrom": [10.5, 10.5, 29.0], "elements": "O O O Si O O Si Si O O O O O O Si O O Si Si O O O Si O O Si Si Si Si O O O Si Si O O O O O O O O O Si O Si O O O O O O Si Si Si O Si O Si O Si O O Si O Si Si O O O O O O O Hf Hf O O O Hf O O O Hf O Hf Hf O O O O Hf O Hf O O Hf O Hf O Hf O O Hf O Hf O O O O O O Hf O O O O Hf Hf Hf O O O O O Hf O Hf O O O Hf Hf Hf O O Hf O Hf O O O O O Sc Hg O O Sc Hg Sc Hg O Sc O O O O O O Hg O", "tags": "010101000100110001111001111100000010100001110011001100111000000011110011212111122111122221111111211112222122122221112211222111121211211221221121111111111111111111", "positions_angstrom": [[1.491, 1.993, 8.78], [5.128, 3.765, 14.962], [9.067, 2.102, 5.274], [7.861, 6.236, 13.082], [9.126, 8.83, 7.432], [1.4, 10.282, 13.755], [10.117, 4.784, 8.156], [3.852, 3.66, 6.443], [1.049, 8.034, 7.499], [5.244, 8.425, 10.162], [8.272, 7.332, 5.432], [5.706, 0.946, 8.001], [7.57, 2.089, 9.7], [0.325, 10.113, 9.012], [5.2, 6.271, 7.058], [8.322, 10.027, 5.237], [3.523, 3.583, 8.003], [1.345, 0.628, 9.697], [6.219, 3.538, 13.733], [2.037, 4.346, 10.072], [5.4, 0.47, 10.659], [2.605, 4.09, 5.531], [10.39, 8.672, 8.435], [3.403, 0.509, 12.26], [6.956, 9.536, 12.095], [1.874, 0.892, 12.663], [3.246, 1.729, 18.14], [9.741, 6.405, 10.662], [1.323, 4.971, 5.906], [8.034, 4.657, 5.628], [4.728, 7.453, 6.052], [4.507, 6.543, 8.505], [7.152, 0.854, 8.752], [3.943, 8.838, 6.348], [2.768, 7.627, 10.159], [4.949, 4.838, 6.354], [9.856, 5.031, 9.728], [9.481, 3.463, 7.452], [6.614, 1.457, 5.556], [8.233, 0.871, 7.533], [0.058, 4.29, 5.166], [7.326, 9.904, 9.479], [5.144, 3.311, 12.546], [3.988, 7.936, 9.203], [1.112, 4.947, 7.534], [1.286, 8.006, 5.886], [0.951, 0.886, 11.292], [3.642, 2.394, 10.342], [4.82, 10.1, 5.921], [6.773, 6.34, 7.319], [2.393, 4.719, 14.891], [9.926, 7.709, 9.674], [9.26, 3.594, 5.835], [5.319, 1.043, 6.411], [2.634, 3.128, 9.268], [2.149, 7.406, 17.742], [3.867, 0.853, 10.74], [9.29, 6.03, 7.517], [9.034, 8.709, 5.807], [0.013, 8.662, 5.158], [8.076, 6.075, 6.435], [2.578, 8.879, 5.498], [1.52, 6.485, 5.409], [8.101, 0.973, 5.91], [2.858, 0.017, 9.783], [1.705, 9.128, 14.872], [6.27, 9.574, 10.663], [0.337, 8.552, 15.55], [3.565, 8.89, 7.927], [4.25, 2.17, 6.015], [7.21, 4.781, 13.413], [1.976, 2.405, 13.232], [6.819, 5.368, 23.136], [7.322, 7.465, 18.874], [4.107, 5.605, 23.235], [6.29, 7.106, 17.101], [7.168, 2.204, 13.701], [5.872, 5.349, 18.057], [9.084, 2.859, 18.408], [4.224, 1.702, 23.275], [8.131, 0.254, 23.277], [9.56, 5.631, 18.839], [3.444, 5.525, 12.533], [9.042, 7.436, 19.738], [5.027, 8.616, 17.725], [6.888, 7.296, 22.449], [1.325, 3.561, 21.666], [5.185, 7.318, 23.668], [10.405, 3.485, 23.255], [8.431, 10.499, 14.963], [3.027, 4.914, 17.48], [3.419, 3.79, 13.456], [3.274, 9.499, 21.092], [1.164, 9.233, 17.854], [4.354, 2.73, 18.794], [6.74, 3.055, 17.32], [9.481, 9.076, 23.071], [9.797, 8.27, 17.899], [4.821, 3.878, 17.155], [0.963, 10.201, 19.645], [10.386, 1.391, 18.884], [7.948, 8.054, 23.842], [8.234, 6.178, 21.304], [9.097, 5.105, 22.829], [5.614, 1.952, 21.842], [4.704, 10.317, 16.542], [2.638, 2.112, 22.193], [4.817, 5.392, 21.421], [8.139, 1.388, 20.942], [2.253, 5.018, 22.672], [2.902, 10.494, 23.434], [8.406, 9.009, 21.36], [6.309, 3.874, 21.687], [4.731, 6.493, 15.885], [0.801, 7.202, 19.954], [1.818, 4.378, 19.911], [10.18, 6.765, 23.315], [4.096, 8.932, 22.905], [9.473, 6.989, 15.956], [7.138, 1.619, 18.842], [4.554, 3.652, 23.75], [5.415, 0.013, 23.395], [7.942, 3.292, 22.734], [7.026, 3.653, 19.897], [8.614, 0.291, 18.718], [1.166, 5.68, 18.621], [2.526, 9.707, 16.179], [9.308, 1.797, 22.612], [0.044, 0.275, 17.159], [0.129, 0.348, 23.222], [3.852, 1.791, 16.579], [7.876, 4.535, 18.247], [6.751, 0.112, 21.769], [2.752, 6.339, 16.06], [6.526, 0.402, 17.19], [2.8, 7.346, 23.131], [1.61, 0.216, 21.702], [0.536, 5.796, 16.526], [1.217, 6.823, 21.923], [5.722, 8.766, 21.502], [0.287, 1.824, 21.018], [10.463, 5.13, 21.4], [0.759, 8.792, 22.038], [3.49, 0.126, 18.475], [8.561, 9.936, 16.907], [0.41, 3.769, 15.243], [9.11, 6.521, 14.077], [1.708, 2.116, 18.339], [7.049, 9.331, 14.079], [4.555, 7.272, 13.492], [2.197, 6.006, 11.058], [9.272, 1.883, 14.935], [5.961, 0.282, 19.85], [4.687, 9.348, 19.617], [8.327, 6.361, 11.514], [7.693, 8.257, 16.031], [7.976, 5.767, 16.605], [5.247, 9.612, 14.807], [0.427, 6.378, 11.722], [2.521, 7.783, 14.4], [7.411, 2.042, 11.662], [6.712, 7.324, 13.484]]}, "structure_after_r2SCAN": {"cell_angstrom": [10.5, 10.5, 29.0], "elements": "O O O Si O O Si Si O O O O O O Si O O Si Si O O O Si O O Si Si Si Si O O O Si Si O O O O O O O O O Si O Si O O O O O O Si Si Si O Si O Si O Si O O Si O Si Si O O O O O O O Hf Hf O O O Hf O O O Hf O Hf Hf O O O O Hf O Hf O O Hf O Hf O Hf O O Hf O Hf O O O O O O Hf O O O O Hf Hf Hf O O O O O Hf O Hf O O O Hf Hf Hf O O Hf O Hf O O O O O Sc Hg O O Sc Hg Sc Hg O Sc O O O O O O Hg O", "tags": "010101000100110001111001111100000010100001110011001100111000000011110011212111122111122221111111211112222122122221112211222111121211211221221121111111111111111111", "positions_angstrom": [[1.491, 1.993, 8.78], [5.045, 3.858, 14.874], [9.067, 2.102, 5.274], [7.734, 6.298, 12.979], [9.126, 8.83, 7.432], [1.216, 10.333, 13.651], [10.117, 4.784, 8.156], [3.852, 3.66, 6.443], [1.049, 8.034, 7.499], [5.204, 8.423, 10.187], [8.272, 7.332, 5.432], [5.706, 0.946, 8.001], [7.542, 2.082, 9.72], [0.307, 10.111, 9.019], [5.2, 6.271, 7.058], [8.322, 10.027, 5.237], [3.523, 3.583, 8.003], [1.326, 0.635, 9.678], [6.175, 3.602, 13.687], [2.012, 4.322, 10.076], [5.365, 0.466, 10.705], [2.605, 4.09, 5.531], [10.39, 8.672, 8.435], [3.329, 0.556, 12.282], [6.984, 9.552, 12.045], [1.785, 0.955, 12.614], [3.049, 1.801, 17.953], [9.683, 6.409, 10.64], [1.323, 4.971, 5.906], [8.034, 4.657, 5.628], [4.728, 7.453, 6.052], [4.507, 6.543, 8.505], [7.152, 0.854, 8.752], [3.943, 8.838, 6.348], [2.742, 7.637, 10.146], [4.949, 4.838, 6.354], [9.854, 5.029, 9.732], [9.481, 3.463, 7.452], [6.614, 1.457, 5.556], [8.233, 0.871, 7.533], [0.058, 4.29, 5.166], [7.291, 9.898, 9.459], [5.124, 3.328, 12.486], [3.975, 7.929, 9.192], [1.112, 4.947, 7.534], [1.286, 8.006, 5.886], [0.893, 0.957, 11.244], [3.623, 2.394, 10.345], [4.82, 10.1, 5.921], [6.773, 6.34, 7.319], [2.35, 4.733, 14.84], [9.931, 7.707, 9.675], [9.26, 3.594, 5.835], [5.319, 1.043, 6.411], [2.629, 3.119, 9.252], [1.931, 7.492, 17.601], [3.834, 0.856, 10.759], [9.29, 6.03, 7.517], [9.034, 8.709, 5.807], [0.013, 8.662, 5.158], [8.076, 6.075, 6.435], [2.578, 8.879, 5.498], [1.52, 6.485, 5.409], [8.101, 0.973, 5.91], [2.829, 0.006, 9.814], [1.557, 9.18, 14.738], [6.241, 9.576, 10.64], [0.243, 8.564, 15.482], [3.565, 8.89, 7.927], [4.25, 2.17, 6.015], [7.189, 4.816, 13.363], [1.894, 2.453, 13.218], [6.516, 5.41, 22.978], [7.102, 7.574, 18.722], [3.804, 5.648, 23.078], [6.065, 7.167, 16.958], [7.11, 2.254, 13.712], [5.67, 5.424, 17.941], [8.86, 2.946, 18.288], [3.921, 1.745, 23.117], [7.828, 0.296, 23.12], [9.324, 5.743, 18.671], [3.375, 5.542, 12.462], [8.794, 7.536, 19.599], [4.822, 8.705, 17.57], [6.586, 7.338, 22.291], [1.022, 3.604, 21.508], [4.883, 7.36, 23.511], [10.102, 3.528, 23.097], [8.332, 10.48, 14.868], [2.8, 5.02, 17.388], [3.38, 3.821, 13.376], [2.982, 9.557, 20.941], [0.963, 9.315, 17.664], [4.113, 2.812, 18.652], [6.506, 3.121, 17.216], [9.179, 9.118, 22.913], [9.578, 8.363, 17.758], [4.609, 3.974, 17.028], [0.743, 10.294, 19.457], [10.203, 1.508, 18.71], [7.645, 8.096, 23.684], [7.931, 6.22, 21.147], [8.794, 5.147, 22.671], [5.311, 1.994, 21.684], [4.53, 10.382, 16.378], [2.335, 2.154, 22.036], [4.514, 5.435, 21.263], [7.826, 1.476, 20.791], [1.95, 5.06, 22.515], [2.599, 10.537, 23.277], [8.103, 9.051, 21.202], [6.006, 3.916, 21.529], [4.519, 6.548, 15.764], [0.561, 7.249, 19.809], [1.498, 4.404, 19.74], [9.878, 6.807, 23.157], [3.794, 8.974, 22.747], [9.259, 7.049, 15.876], [6.91, 1.693, 18.72], [4.252, 3.695, 23.592], [5.112, 0.055, 23.237], [7.639, 3.335, 22.576], [6.766, 3.704, 19.764], [8.443, 0.383, 18.65], [0.941, 5.769, 18.445], [2.37, 9.794, 16.03], [9.006, 1.839, 22.454], [-0.226, 0.362, 16.987], [-0.174, 0.39, 23.065], [3.698, 1.867, 16.413], [7.651, 4.61, 18.122], [6.448, 0.155, 21.612], [2.553, 6.433, 15.91], [6.366, 0.465, 17.058], [2.497, 7.388, 22.973], [1.308, 0.258, 21.544], [0.346, 5.824, 16.371], [0.914, 6.865, 21.766], [5.419, 8.809, 21.344], [-0.022, 1.871, 20.855], [10.164, 5.165, 21.226], [0.456, 8.834, 21.88], [3.269, 0.205, 18.308], [8.288, 9.994, 16.819], [0.354, 3.779, 15.13], [8.95, 6.706, 13.978], [1.501, 2.192, 18.088], [6.952, 9.319, 13.997], [4.398, 7.415, 13.32], [2.114, 6.022, 10.994], [9.25, 1.832, 14.828], [5.717, 0.331, 19.683], [4.404, 9.415, 19.46], [8.238, 6.384, 11.428], [7.486, 8.3, 15.926], [7.76, 5.815, 16.465], [5.115, 9.643, 14.685], [0.348, 6.372, 11.733], [2.392, 7.859, 14.242], [7.405, 2.03, 11.681], [6.532, 7.331, 13.358]]}, "run_times": ["melt and quench of 2 cells with the learned potential PET-MAD, 64 runs (162 atoms): 2,800 to 8,957 s each on 4 vCPUs (AMD EPYC, Intel Xeon).", "r²SCAN relaxation, 122 runs (162 atoms): 133 to 1,452 s each on 16 vCPUs (AMD EPYC, Intel Xeon).", "HSE06 single point, 2 runs (162 atoms): 422 to 810 s each on 16 vCPUs (AMD EPYC, Intel Xeon)."]}